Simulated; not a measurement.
{"formula": "Hf2FeCo", "space_group": "P4/mmm", "property": "relaxed structure and formation energy", "method": {"name": "r²SCAN", "program": "our DFT code", "known_error": "On magnetic metals in our tests, it missed measured formation enthalpies by 0.08 eV per atom and volumes by 2% on average. Its competing phases and elements may have used any of our builds. Put on one zero, their energies agreed within 0.13 meV per atom in nine of ten, but about one magnetic run in fifty ended in another state."}, "notes": ["A learned potential took the relaxation's first steps, and DFT finished it. No distortion of lower symmetry was looked for, except any that an order of spins or orbitals brings, so the crystal may be unstable against one.", "The values with spin–orbit coupling rest on a further run, with no atom moved and the spins started along c. All the others leave it out. In our tests on six compounds, our DFT code and VASP differed by 0.01 eV per atom on average in the coupling's effect on the formation energy.", "The hull is built from a list of measured and predicted phases of these elements, in the same method. Most of those were relaxed by a learned potential and then loosely by DFT, which in a few left the potential's cell as it was.", "In our tests the cohesive energies of 22 transition metals missed by 0.4 eV per atom on average, and a compound carries its elements' errors in proportion.", "The states at the Fermi level are averaged over about 0.1 eV.", "The formation energy is relative to hcp Hf, ferromagnetic bcc Fe and ferromagnetic fcc Co (lower in r²SCAN than its usual form).", "r²SCAN puts the magnetic metals Cr, Fe and Co too low in energy beside many of their compounds, so one that has been made can seem unstable, most of all where that element is among its competing phases. In our tests, the formation energies of CoSb, Co₂P, Zr₂Co, HfCo₂, FeGe, FeSi and Cr₃Si lay about 0.1 to 0.2 eV per atom above measured ones, but those of Pt's alloys with Cr or Fe (CrPt₃, FePt, FePt₃ and Fe₃Pt) lay about as far below.", "r²SCAN can give a metal moments that are too large, or that the real one lacks, and can choose the wrong order."], "values": {"formation_energy_eV_per_atom": -0.273, "energy_above_hull_meV_per_atom": 29, "cohesive_energy_eV_per_atom": 5.8, "band_gap_eV": 0.0, "states_at_fermi_level_per_eV_per_atom": 0.42, "unenhanced_sommerfeld_coefficient_mJ_per_K2_per_mol_of_atoms": 1.0, "density_g_per_cm3": 12.49, "volume_Å3_per_atom": 15.68, "magnetic_order": "ferromagnetic", "kind_of_order_is_decided_in_this_method": true, "net_moment_μB_per_formula_unit": 1.18, "formation_energy_with_spin_orbit_eV_per_atom": -0.285, "band_gap_with_spin_orbit_eV": 0.0, "states_at_fermi_level_with_spin_orbit_per_eV_per_atom": 0.42, "dimensions_of_bonding": 3, "is_polar": false, "nearest_neighbours_Å": {"Hf–Co": 2.73, "Hf–Fe": 2.73}, "neighbours": {"Hf": "4 Fe at 2.73 Å, 4 Co at 2.73 Å and 6 Hf at 3.15 Å", "Fe": "8 Hf at 2.73 Å, 4 Co at 3.15 Å and 2 Fe at 3.15 Å", "Co": "8 Hf at 2.73 Å, 4 Fe at 3.15 Å and 2 Co at 3.15 Å"}, "lowest_mixture_of_other_formulas": [{"formula": "HfCo", "space_group": "Pm-3m", "share_of_atoms": 0.5, "formation_energy_eV_per_atom": -0.412, "structure_is_from": "the Materials Project"}, {"formula": "HfFe2", "space_group": "Fd-3m", "share_of_atoms": 0.375, "formation_energy_eV_per_atom": -0.256, "structure_is_from": "the Materials Project"}, {"formula": "Hf", "share_of_atoms": 0.125}], "energy_above_that_mixture_meV_per_atom": 29}, "structure": {"cell": {"a": 4.459, "c": 3.154}, "sites": [["Hf", "2e", 0, 0.5, 0.5], ["Fe", "1a", 0, 0, 0], ["Co", "1c", 0.5, 0.5, 0]], "relaxed_in": "r²SCAN", "before_relaxation": {"source": "a calculated one from the Alexandria database", "space_group": "P4/mmm", "cell": {"a": 4.456, "c": 3.145}, "sites": [["Hf", "2e", 0, 0.5, 0.5], ["Fe", "1a", 0, 0, 0], ["Co", "1c", 0.5, 0.5, 0]]}}, "notes_on_the_results": {"notes": ["Another structure of this formula, one built by analogy with a form of Hf₂FeRh, in space group Fm-3m, lies 5 meV per atom below the crystal. That structure has a formation energy of −0.278 eV per atom and 15.7 Å³ per atom, and is listed with 4 atoms in its primitive cell. On its own mesh of k-points, that structure's gap is zero in r²SCAN."]}, "run_times": {"relaxation_and_ground_state": ["The learned potential PET-OMat, first guess at the structure, which DFT may not use (4 atoms): 8 s on 4 vCPUs (AMD EPYC).", "Our DFT code, r²SCAN single point, 19 runs: from 11 s (4 atoms, 686 k-points, light settings) to 2.6 min (8 atoms, 512 k-points, spin-polarised, light settings) on 4 vCPUs (Intel Xeon), summing to 11 min.", "Our DFT code, r²SCAN single point, 6 runs (16 atoms, spin-polarised): from 19 s (200 k-points, light settings) to 2.1 min (864 k-points) on 16 vCPUs (Intel Xeon), summing to 5.1 min.", "Our DFT code, r²SCAN relaxation, 2 runs (4 atoms, spin-polarised): 23 s (588 k-points, 5 steps) and 34 s (504 k-points, 6 steps) on 4 vCPUs (Intel Xeon).", "Our DFT code, r²SCAN relaxation, 6 runs (spin-polarised): from 32 s (16 atoms, 150 k-points, 5 steps) to 54 s (4 atoms, 3,456 k-points, 4 steps) on 16 vCPUs (Intel Xeon), summing to 4.1 min.", "Our DFT code, r²SCAN single point, 2 runs (4 atoms, spin-polarised, light settings): 31 s (576 k-points) and 33 s (588 k-points) on 4 vCPUs (Intel Xeon).", "Our DFT code, r²SCAN single point with band energies (4 atoms, 3,456 k-points, bands at 328 k-points, spin-polarised): 31 s on 16 vCPUs (Intel Xeon).", "Our DFT code, r²SCAN single point with density of states (4 atoms, 2,662 k-points, spin-polarised): 22 s on 16 vCPUs (Intel Xeon).", "Our DFT code, r²SCAN+SOC single point with density of states (4 atoms, 2,662 k-points): 56 s on 16 vCPUs (Intel Xeon).", "Together these used 3.8 vCPU-hours."]}}